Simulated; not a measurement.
{"formula": "RhTeCl", "space_group": "C2/m", "property": "quasiparticle band gap", "method": {"name": "G₀W₀ from r²SCAN, without phonons or spin–orbit coupling, but for the values that name the coupling", "program": "dft", "known_error": "In our tests on nine compounds of Fe, Co, Ni, Ru or Pt without moments, whose gaps are under 3 eV, G₀W₀ from r²SCAN missed the measured gap by 0.25 eV on average, and was usually too wide."}, "notes": ["For the gap with spin–orbit coupling, each band edge is moved as the coupling moves it in r²SCAN.", "The DFT code gives the quasiparticle levels, and our own scripts extrapolate them in plane waves and k-points and interpolate them onto a denser mesh of k-points.", "Coordinates of k are in the reciprocal axes of the conventional cell."], "caution": "Some of these results are doubtful; see the notes after them.", "structure": {"cell": {"a": 13.031, "b": 3.665, "c": 6.661, "beta": 118.63}, "sites": [["Rh", "4i", 0.2485, 0, 0.2532], ["Te", "4i", 0.3664, 0, 0.0348], ["Cl", "4i", 0.1316, 0, 0.464]], "relaxed_in": "r²SCAN+rVV10", "starting_structure": "a calculated one from the Materials Project"}, "values": {"band_gap_eV": 1.47, "gap_type": "indirect", "valence_top_at": "zone-boundary point k = (1, 0, −0.5)", "conduction_bottom_at": "near k = (0.75, 0, −0.45)", "least_direct_gap_eV": 1.53, "least_direct_gap_at": "zone-boundary point k = (1, 0, −0.5)", "numerical_error_eV": 0.06, "quasiparticle_weight_at_valence_top": 0.72, "quasiparticle_weight_at_conduction_bottom": 0.74, "gap_between_the_same_states_in_r²SCAN_eV": 0.93, "gap_between_the_same_states_with_bare_exchange_eV": 7.2, "band_gap_with_spin_orbit_eV": 1.45, "gap_type_with_spin_orbit": "indirect, but nearly direct", "least_direct_gap_with_spin_orbit_eV": 1.51}, "measured": ["Measured: band gap 0.7 eV (295 K, transmission EELS excitation onset)."], "ground_state": {"method": "r²SCAN+rVV10", "program": "dft", "energy_above_hull_meV_per_atom": 0, "band_gap_eV": 0.9, "band_gap_with_spin_orbit_eV": 0.88, "magnetic_order": "none"}, "notes_on_the_results": {"notes": ["G₀W₀ starts from r²SCAN without rVV10, whose gap on this structure is 0.91 eV.", "At their nearest, the two edges' k-points lie 0.12 Å⁻¹ apart.", "In r²SCAN+rVV10 the conduction-band bottom is at a point near k = (0.35, 0.27, 0.33), where G₀W₀'s band is too near its own bottom to tell which is lower.", "On 128 k-points, with the screening and the empty bands cut off at 100 eV, G₀W₀'s gap is an unconverged 1.37 eV. Extrapolating the mesh, from 45 and 128 points, changes that by −0.01 eV. Extrapolating the basis, by runs with harder PAW files and cutoffs of up to 260 eV on a coarser mesh, and by a remainder that is fitted to higher cutoffs in small cells, changes it by +0.10 eV. An edge lies between the mesh's points, where the correction is interpolated. The numerical error is about ±0.06 eV, mostly from the basis.", "Spin–orbit coupling changes r²SCAN's gap by under 0.02 eV."]}, "run_times": {"this_property": ["G₀W₀@r²SCAN quasiparticle energies with their ground state, 5 runs (6 atoms): from 7 s (6 k-points, 357 bands, 100 eV screening cutoff) to 51 s (6 k-points, 1,369 bands, 260 eV screening cutoff) on 4 vCPUs (AMD EPYC), summing to 1.8 min.", "G₀W₀@r²SCAN quasiparticle energies with their ground state (6 atoms, 128 k-points, 357 bands, 100 eV screening cutoff): 31 s on 16 vCPUs (AMD EPYC).", "r²SCAN+rVV10 single point with band energies, 2 runs (6 atoms, 200 k-points): 7 s (bands at 5 k-points) and 9 s (bands at 40 k-points) on 4 vCPUs (AMD EPYC).", "r²SCAN single point, 2 runs (6 atoms): 6 s (64 k-points) and 11 s (288 k-points) on 4 vCPUs (AMD EPYC).", "r²SCAN single point with band energies (6 atoms, 200 k-points, bands at 243 k-points): 8 s on 16 vCPUs (AMD EPYC).", "r²SCAN single point with band energies, 2 runs (6 atoms, 200 k-points): 9 s (bands at 25 k-points) and 11 s (bands at 41 k-points) on 4 vCPUs (AMD EPYC).", "r²SCAN+SOC single point with band energies (6 atoms, 108 k-points, with a search for the band edges over many further k-points): 10 s on 16 vCPUs (AMD EPYC).", "r²SCAN single point with band energies (6 atoms, 200 k-points, bands at 2 k-points): 8 s on 4 vCPUs (AMD EPYC).", "Together these used 24 vCPU-minutes."]}}